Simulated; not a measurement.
{"fragment": "Al(Me-amd)(C2H5)2", "formula": "AlC8H19N2", "abbreviations": {"Me-amd": "N,N'-dimethylacetamidinate, C4H9N2"}, "face": "IrAl(110)", "about": "Part of a network of reactions for the thermal atomic layer deposition of IrAl on itself. The slab was cut from the crystal at rev-vdW-DF2's lattice (a = 3.006 Å), and is 6.5 Å thick, with its lowest 50% of atoms held and Al and Ir outermost. In rev-vdW-DF2 it had the lowest surface energy, by only 1 to 3%, of 8 endings of 5 low-index faces that aren't polar, each in its smallest cell, at chemical potentials midway between those of the film's equilibria with its two neighbouring solids. In rev-vdW-DF2's tests of this slab with Cl, CO and an adatom, a finer k-mesh than the energies' moved an energy of adsorption by up to 0.04 eV (2.2%), a wider cell (where the site was the same) by 0.02 eV (1.0%), and more held layers by 0.08 eV (4.1%), where the percentages are of those energies' mean size.", "method": "Plane-wave PAW DFT. rev-vdW-DF2 made the structures and vibrations, from starts that learned potentials proposed, and r²SCAN+rVV10, optB88-vdW and RPBE are single points on those structures. optB88-vdW is close kin to rev-vdW-DF2, so their agreement shows little, and RPBE has no dispersion, so it binds large fragments too weakly. A star marks what is adsorbed. Each fragment is alone in its cell on a clean face, where a film that grows is crowded and rough. Energies are electronic, with no zero-point energy unless they say so. The slab is Al56Ir56, with its lowest 56 atoms held, in a cell of 1.79 nm² by 25 Å, with a dipole correction. Its k-mesh is 2×2 shifted for structures and 2×2 shifted for energies, which are extrapolated from a Gaussian smearing of 0.2 eV. Each energy had a search for lower electronic states. rev-vdW-DF2's also tested for a magnet, and the other methods have spin only where it found one. Free molecules and solids were relaxed in rev-vdW-DF2 too, in cells and meshes of their own, and each method has one cutoff for them and the slab. Atoms count as bonded within 1.22 times the sum of their covalent radii plus 0.1 Å, and hollows of different stacking aren't told apart. Wavenumbers are with the slab held still, so by the reduced mass the stretch of a bond to one of its atoms is too low, by up to about half where that atom is much the lighter.", "search": "The learned potential PET-MAD relaxed 112 starts, which were made by docking it at random sites. It then tried 96 changes to the lowest. Another learned potential relaxed 144 more starts. DFT relaxed 4 of the proposed structures.", "known_errors": ["Against 9 binding energies of H, O and small molecules on Ru, Rh and Ir, derived from measurements, the mean absolute error was 0.33 eV (29% of the mean size) in rev-vdW-DF2, 0.49 (43%) in r²SCAN+rVV10, 0.33 (29%) in optB88-vdW and 0.29 (25%) in RPBE. In rev-vdW-DF2, all of them were too strong. RPBE's error is mostly that of NH₃ and two alkanes, which it binds too weakly or not at all. In rev-vdW-DF2, 7 differences between them of over 0.2 eV (0.61 on average) were 25% off, and 100% had the right sign. So rev-vdW-DF2 missed our pass mark (0.2 eV and 25%, with differences under 50% off and 85% right in sign). Trends between faces are barely tested. No measured case had a halogen, a precursor or a large ligand, or was on Mo or a compound.", "In all 26 whole reactions that were checked against tabulated enthalpies (of metal halides, carbonyls and RuO₄), all four methods put the way from the gaseous precursor to the film too far uphill, by a mean 1.6 to 1.9 eV a molecule (47% to 57% of the mean size). Their spread doesn't show this error, and how it's shared among the steps is unknown.", "A random 75 early fragments were searched again, about three times as hard and from another seed. In rev-vdW-DF2 that found a state over 0.1 eV lower (3% of a mean formation energy) in 6 of them, by at most 0.8 eV. The larger ones among them had had about 50 to 65 starts on PET-MAD, where later ones have 112."], "first_starts_that_became_something_else_on_PET-MAD": {"Al(Me-amd)(C2H5)* + C2H5*": 10, "Al(C2H5)2* + Me-amd*": 1, "Al(Me-amd)* + 2 C2H5*": 1}, "adsorption_energy_eV": {"reaction": "Al(Me-amd)(C2H5)2(g) → Al(Me-amd)(C2H5)2*", "rev-vdW-DF2": -2.14, "r²SCAN+rVV10": -2.45, "optB88-vdW": -2.16, "RPBE": -0.02, "range": "2.43 eV, 144% of their mean size (0.31 eV without RPBE)", "signs": "too near zero to tell"}, "formation_energy_eV": {"reaction": "Al(solid) + 8 CH4(g) + 2 NH3(g) → Al(Me-amd)(C2H5)2* + 9.5 H2(g)", "rev-vdW-DF2": 4.0, "r²SCAN+rVV10": 4.57, "optB88-vdW": 3.66, "RPBE": 7.54, "range": "3.88 eV, 79% of their mean size (0.91 eV without RPBE)", "signs": "agree"}, "desorption": {"about": "Whole, by detailed balance with an ideal gas, assuming that every collision sticks with no barrier, on 15 sites a nm². It may react sooner. The adsorbate's atoms vibrate harmonically on a rigid slab, with imaginary modes and those under 50 cm⁻¹ raised to that, which understates the entropy of what is loosely bound.", "°C": [200, 300, 400], "rev-vdW-DF2_zero_point_change_on_adsorbing_eV": 0.09, "free_energy_of_adsorption_at_10_Pa_eV": {"rev-vdW-DF2": [-0.36, -0.01, 0.35], "r²SCAN+rVV10": [-0.67, -0.32, 0.04], "optB88-vdW": [-0.38, -0.03, 0.33]}, "log10_rate_constant_per_s": {"rev-vdW-DF2": [-0.1, 3.7, 6.3], "r²SCAN+rVV10": [-3.4, 1.0, 4.0], "optB88-vdW": [-0.3, 3.5, 6.2], "range": [3.3, 2.7, 2.3]}, "unbound_at_this_structure_or_too_weakly_bound_for_a_rate_in": ["RPBE"]}, "in_rev-vdW-DF2": {"bonded": "Al to 2 Al and 2 Ir; C to 1 Ir; N to 1 Al (×2)", "bonds_to_the_slab_Å": {"Al1–Ir(s)": [2.45, 2.69], "Al1–Al(s)": [2.75, 3.15], "C9–Ir(s)": [2.24], "N20–Al(s)": [2.29], "N26–Al(s)": [2.0]}, "own_bonds_Å": {"Al1–C2": 2.0, "C2–C5": 1.53, "Al1–C9": 2.47, "C9–C12": 1.53, "Al1–N20": 2.04, "C16–N20": 1.48, "N20–C21": 1.38, "C21–C22": 1.5, "C21–N26": 1.32, "N26–C27": 1.47}, "bader_charge_e": 0.19, "bader_charges_e": {"Al1": 2.17, "C2": -0.62, "C5": 0.03, "C9": -0.25, "C12": 0.02, "C16": 0.3, "N20": -1.4, "C21": 0.98, "C22": 0.01, "N26": -1.33, "C27": 0.31}, "work_function_eV": {"clean": 5.18, "with_it": 4.14}, "d_band_centre_of_the_bonded_atoms_when_clean_eV": -1.7, "largest_move_of_a_slab_atom_Å": 0.42, "wavenumbers_cm-1": "41 53 75 81 87 98 108 135 137 157 163 174 186 205 220 229 235 250 261 282 294 315 332 348 404 406 430 512 547 570 598 610 639 803 902 911 934 941 963 992 993 999 1018 1081 1087 1101 1118 1136 1162 1182 1204 1218 1296 1352 1358 1365 1378 1388 1400 1408 1410 1417 1427 1433 1434 1436 1447 1448 1449 1464 1536 2833 2892 2897 2910 2916 2920 2934 2937 2942 2956 2965 2972 2977 2984 2984 3003 3005 3028 3086", "poses_and_their_eV_above_it_on_the_structures_mesh": [["Al to 2 Al and 2 Ir; C to 1 Ir; N to 1 Al (×2)", 0.0], ["Al to 1 Al and 2 Ir; C to 1 Ir; N to 1 Al", 0.0], ["Al to 2 Al and 1 Ir; N to 1 Ir; N to 1 Al", 0.03], ["Al to 1 Al and 1 Ir; N to 1 Al; N to 1 Ir", 0.04]], "structure_Å": "Al1 0.00 0.00 1.95; C2 0.01 -1.06 3.64; H3 0.75 -0.63 4.33; H4 -0.98 -0.85 4.10; C5 0.21 -2.57 3.54; H6 -0.58 -3.04 2.92; H7 0.18 -3.06 4.52; H8 1.17 -2.85 3.07; C9 2.23 1.02 2.23; H10 2.76 1.99 2.27; H11 1.41 1.20 2.95; C12 3.13 -0.05 2.85; H13 4.14 -0.04 2.40; H14 2.75 -1.07 2.73; H15 3.27 0.13 3.93; C16 -0.44 2.83 3.00; H17 -0.17 2.64 4.06; H18 -1.07 3.73 2.94; H19 0.48 3.06 2.45; N20 -1.10 1.67 2.38; C21 -2.29 1.29 2.97; C22 -2.70 1.93 4.26; H23 -2.73 3.02 4.13; H24 -3.68 1.61 4.59; H25 -1.97 1.73 5.06; N26 -3.05 0.39 2.38; C27 -4.14 -0.25 3.13; H28 -5.07 0.35 3.11; H29 -4.36 -1.22 2.66; H30 -3.86 -0.45 4.18; Al(s) -0.89 1.85 0.11; Al(s) 1.67 -1.73 -0.08; Ir(s) 1.68 0.92 0.07; Ir(s) -0.80 -0.84 -0.21; Al(s) -3.16 0.07 0.41"}, "run_times": ["a search for a fragment's poses with the learned potential PET-MAD (142 atoms): 1,053 s on 16 vCPUs (AMD EPYC).", "relaxations with a learned potential, and not DFT (142 atoms): 46 s on one shared H100.", "rev-vdW-DF2 relaxation of a slab, 5 runs (112 to 142 atoms): 81 to 624 s each on 16 vCPUs (AMD EPYC).", "rev-vdW-DF2 single point on a slab, with a search for lower electronic states, 4 runs (112 to 142 atoms): 57 to 1,263 s each on 16 vCPUs (AMD EPYC, Intel Xeon).", "r²SCAN+rVV10 single point on a slab, with a search for lower electronic states, 2 runs (112 to 142 atoms): 245 to 254 s each on 16 vCPUs (AMD EPYC).", "optB88-vdW single point on a slab, with a search for lower electronic states, 2 runs (112 to 142 atoms): 75 to 152 s each on 16 vCPUs (AMD EPYC, Intel Xeon).", "RPBE single point on a slab, with a search for lower electronic states, 2 runs (112 to 142 atoms): 41 to 50 s each on 16 vCPUs (AMD EPYC).", "rev-vdW-DF2 force constants of an adsorbate by finite differences in the DFT code, 5 runs (142 atoms): 1,026 to 3,969 s each on 16 vCPUs (AMD EPYC, Intel Xeon)."]}